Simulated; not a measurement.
{"formula": "PbGaTaO5", "space_group": "C2/c", "property": "effective masses", "method": {"name": "r²SCAN without spin–orbit coupling or phonons, as the bare bands' conductivity masses, averaged over each edge's carriers at 300 K", "program": "The DFT code and BoltzTraP2 26.3.1", "known_error": "Without spin–orbit coupling, masses in compounds of Tl, Pb, Bi, Po or At can be far off, and in our tests on two lead chalcogenides were about four times the measured ones or more."}, "notes": ["A carrier's mass is the harmonic mean over directions.", "The distance to the next band is the least at one k-point, among the states within 0.1 eV of the edge.", "Spin–orbit coupling on its heavy atoms can change the masses markedly.", "Coordinates of k are in the reciprocal axes of the conventional cell.", "The remaining notes are on the crystal's structure and ground state.", "In a wide-gap oxide of Ti, V, Nb, Ta, Mo or W, the gap in r²SCAN is typically 0 to 15% below the measured edge of absorption, by our tests.", "With spin–orbit coupling a gap in r²SCAN is usually too narrow, so it needn't be nearer the real one than the gap without."], "structure": {"cell": {"a": 6.983, "b": 9.288, "c": 7.516, "beta": 114.39}, "sites": [["Pb", "4e", 0, 0.3277, 0.25], ["Ga", "4e", 0, 0.6856, 0.25], ["Ta", "4a", 0, 0, 0], ["O", "4e", 0, 0.0612, 0.25], ["O", "8f", 0.0946, 0.2002, 0.6013], ["O", "8f", 0.2043, 0.4377, 0.9111]], "relaxed_in": "r²SCAN", "starting_structure": "a calculated one from the Alexandria database"}, "values": {"electron_mass_mₑ": 1.2, "electron_masses_by_direction_mₑ": {"at 10° from the normal to the ab plane": 0.75, "at 10° from a": 1.2, "along b": 2.8}, "electron_density_of_states_mass_mₑ": 2.5, "effective_density_of_conduction_states_at_300_K_per_cm3": 9.8e+19, "conduction_bottom_at": "near k = (0.29, 0, −0.39)", "distance_to_the_next_conduction_band_eV": 0.18, "hole_mass_mₑ": 0.77, "hole_masses_by_direction_mₑ": {"at 13° from the normal to the bc plane": 0.53, "along b": 0.65, "at 13° from c": 2.1}, "hole_density_of_states_mass_mₑ": 0.87, "effective_density_of_valence_states_at_300_K_per_cm3": 2e+19, "valence_top_at": "Γ", "distance_to_the_next_valence_band_eV": 0.89}, "ground_state": {"method": "r²SCAN", "program": "dft", "energy_above_hull_meV_per_atom": 22, "magnetic_order": "none"}, "run_times": {"this_property": ["r²SCAN single point with band energies, 5 runs (16 atoms, 45 k-points): from 11 s (bands at 88 k-points) to 30 s (bands at 320 k-points) on 16 vCPUs (Intel Xeon), summing to 99 s.", "r²SCAN single point with band energies (16 atoms, 45 k-points, bands at 1 k-point): 11 s on 4 vCPUs (Intel Xeon).", "BoltzTraP2, band interpolation and Boltzmann transport (16 atoms, 4 bands, 603 irreducible k-points): 8 s on 4 vCPUs (AMD EPYC).", "Together these used 28 vCPU-minutes."]}}